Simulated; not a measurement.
{"material": "Si/Si₀.₆₂₅Ge₀.₃₇₅ on Si₀.₇₅Ge₀.₂₅(001)", "family": "junctions of silicon, germanium and tin", "design": {"substrate": "Si0.75Ge0.25", "face": "001", "first": "Si", "second": "Si0.625Ge0.375"}, "junction": "Si/Si₀.₆₂₅Ge₀.₃₇₅ on Si₀.₇₅Ge₀.₂₅(001)", "substrate": "Si0.75Ge0.25", "face": "001", "method": "VASP. Each layer is strained to the substrate's lattice and relaxed in r²SCAN+rVV10. Its band edges are HSE06's, plus the shift that spin–orbit coupling gives the valence edge in r²SCAN. A superlattice of the two, relaxed in r²SCAN, lines them up. An alloy's conduction edge is the centre of its lowest unfolded valley. Its valence edge comes from the centre of its cell's three top levels, split again by the standard three-band formula, with its parents' calculated splitting under this strain and the cell's own strength of spin–orbit coupling.", "check_against_measurements": {"summary": "Against 19 measured junctions on (001), the barrier for holes missed by 0.10 eV on average, which passed narrowly. Most were measured by only one laboratory each, 17 have pure silicon as one side, and only three differ in tin, by up to 10%. The four barriers for electrons all join silicon to alloys with at most 35% germanium, so those in germanium-rich or tin alloys are unchecked, as are junctions of germanium with its tin alloys, the (110) face and the gaps.", "properties": {"barrier for holes": {"bar": "met", "least_change_taken_as_resolved": "0.2 eV"}, "barrier for electrons": {"bar": "missed, with only four measured junctions against the six needed, though those were 0.05 eV off on average", "least_change_taken_as_resolved": "0.2 eV"}}}, "limits": "The atoms are at rest and the interfaces abrupt. Each layer is taken as coherent and uniform, whether or not it could be grown so. This method's gaps are mostly too small, by up to about 0.3 eV in cubic III–V compounds, 0.5 in cubic II–VI ones and 0.9 in ZnO, so it can close a narrow gap that is really open. Against the centre of the top levels in cells of 256 atoms, in r²SCAN without spin–orbit coupling, an alloy's valence edge was mostly within 0.04 eV, but up to 0.12 too low in alloys of very unlike anions, whose highest, partly localised level lay up to 0.18 above it. The small cell also mixes the valleys, so the conduction edge can lie 0.3 eV above the cell's lowest level, and is then uncertain by about 0.1.", "definition": "A barrier is the step in energy that a carrier meets in passing from the first layer into the second, as the mean of the superlattice's two interfaces. For electrons it is the second layer's conduction edge less the first's, and for holes the first layer's valence edge less the second's.", "barriers_eV": {"HSE06": {"electrons": 0.284, "holes": -0.223}, "HSE06 with spin–orbit coupling": {"electrons": 0.284, "holes": -0.269}}, "alignment_as_calculated": "of type II, with electrons in the first layer and holes in the second, whose edges lie 0.69 eV apart", "first_layer": {"material": "Si", "cell": "four atoms", "unstrained_a_by_Vegards_law_A": 5.432, "mean_strain_in_plane_percent": 0.99, "strain_along_growth_axis_percent": -0.77, "mean_tensile_stress_in_plane_GPa": 1.8, "mean_bond_lengths_A": {"Si–Si": 2.362}, "band_gap_eV": {"HSE06": 0.964, "HSE06 with spin–orbit coupling": 0.961}, "HSE06_valleys_above_conduction_edge_eV": {"Δ": [0.16, 0.16, 0.0], "X": [0.31, 0.31, 0.16], "L": [1.12, 1.12, 1.12, 1.12], "Γ": [2.22]}, "r2SCAN_splitting_of_top_two_valence_bands_eV": 0.117, "structure_before_relaxing": {"cell_A": [[3.879, 0.0, 0.0], [0.0, 3.879, 0.0], [0.0, 0.0, 5.382]], "symbols": ["Si", "Si", "Si", "Si"], "positions_A": [[0.0, 0.0, 0.673], [1.94, 0.0, 2.018], [1.94, 1.94, 3.364], [0.0, 1.94, 4.709]]}, "structure_after_relaxing": {"cell_A": [[3.879, 0.0, 0.0], [0.0, 3.879, 0.0], [0.0, 0.0, 5.39]], "symbols": ["Si", "Si", "Si", "Si"], "positions_A": [[-0.0, 0.0, 0.674], [1.94, -0.0, 2.021], [1.94, 1.94, 3.369], [0.0, 1.94, 4.716]]}}, "second_layer": {"material": "Si0.625Ge0.375", "cell": "one special quasirandom structure of 32 atoms", "unstrained_a_by_Vegards_law_A": 5.514, "mean_strain_in_plane_percent": -0.51, "strain_along_growth_axis_percent": 0.14, "mean_tensile_stress_in_plane_GPa": -0.6, "mean_bond_lengths_A": {"Ge–Ge": 2.43, "Si–Ge": 2.389, "Si–Si": 2.354}, "band_gap_eV": {"HSE06": 1.025, "HSE06 with spin–orbit coupling": 0.976}, "HSE06_valleys_above_conduction_edge_eV": {"Δ": [0.0, 0.0, 0.03], "X": [0.14, 0.11, 0.13], "L": [0.64, 0.65, 0.64, 0.64], "Γ": [1.9]}, "splitting_of_top_two_valence_bands_from_its_parents_under_this_strain_eV": 0.04, "small_cells_own_highest_level_above_the_valence_edge_eV": -0.001, "structure_before_relaxing": {"cell_A": [[7.758, 0.0, 0.0], [0.0, 7.758, 0.0], [0.0, 0.0, 11.081]], "symbols": ["Si", "Si", "Si", "Si", "Si", "Si", "Si", "Ge", "Si", "Si", "Si", "Si", "Si", "Si", "Ge", "Ge", "Ge", "Si", "Si", "Si", "Ge", "Si", "Ge", "Ge", "Ge", "Ge", "Ge", "Si", "Ge", "Ge", "Si", "Si"], "positions_A": [[0.0, 0.0, 0.693], [1.94, 0.0, 2.078], [1.94, 1.94, 3.463], [0.0, 1.94, 4.848], [0.0, 0.0, 6.233], [1.94, 0.0, 7.618], [1.94, 1.94, 9.003], [0.0, 1.94, 10.388], [0.0, 3.879, 0.693], [1.94, 3.879, 2.078], [1.94, 5.819, 3.463], [0.0, 5.819, 4.848], [0.0, 3.879, 6.233], [1.94, 3.879, 7.618], [1.94, 5.819, 9.003], [0.0, 5.819, 10.388], [3.879, 0.0, 0.693], [5.819, 0.0, 2.078], [5.819, 1.94, 3.463], [3.879, 1.94, 4.848], [3.879, 0.0, 6.233], [5.819, 0.0, 7.618], [5.819, 1.94, 9.003], [3.879, 1.94, 10.388], [3.879, 3.879, 0.693], [5.819, 3.879, 2.078], [5.819, 5.819, 3.463], [3.879, 5.819, 4.848], [3.879, 3.879, 6.233], [5.819, 3.879, 7.618], [5.819, 5.819, 9.003], [3.879, 5.819, 10.388]]}, "structure_after_relaxing": {"cell_A": [[7.758, 0.0, 0.0], [0.0, 7.758, 0.0], [0.0, 0.0, 11.044]], "symbols": ["Si", "Si", "Si", "Si", "Si", "Si", "Si", "Ge", "Si", "Si", "Si", "Si", "Si", "Si", "Ge", "Ge", "Ge", "Si", "Si", "Si", "Ge", "Si", "Ge", "Ge", "Ge", "Ge", "Ge", "Si", "Ge", "Ge", "Si", "Si"], "positions_A": [[0.009, 0.004, 0.742], [1.916, -0.007, 2.106], [1.929, 1.935, 3.45], [0.004, 1.931, 4.838], [0.008, -0.002, 6.209], [1.914, 0.023, 7.577], [1.923, 1.935, 8.926], [0.039, 1.933, 10.383], [0.029, 3.877, 0.716], [1.915, 3.886, 2.106], [1.925, 5.823, 3.456], [0.036, 5.825, 4.859], [0.028, 3.879, 6.182], [1.913, 3.855, 7.576], [1.949, 5.822, 8.947], [-0.018, 5.827, 10.388], [3.873, -0.022, 0.721], [5.844, 0.025, 2.086], [5.829, 1.915, 3.477], [3.876, 1.93, 4.786], [3.872, 0.003, 6.202], [5.844, -0.029, 7.573], [5.835, 1.914, 8.953], [3.842, 1.932, 10.324], [3.849, 3.903, 0.692], [5.844, 3.853, 2.086], [5.833, 5.845, 3.484], [3.844, 5.826, 4.806], [3.848, 3.874, 6.173], [5.844, 3.91, 7.571], [5.81, 5.844, 8.975], [3.895, 5.829, 10.332]]}}, "superlattice_before_relaxing": {"cell_A": [[7.758, 0.0, 0.0], [0.0, 7.758, 0.0], [0.0, 0.0, 32.736]], "symbols": ["Si", "Si", "Si", "Si", "Si", "Si", "Si", "Si", "Si", "Si", "Si", "Si", "Si", "Si", "Si", "Si", "Si", "Si", "Si", "Si", "Si", "Si", "Si", "Si", "Si", "Si", "Si", "Si", "Si", "Si", "Si", "Si", "Si", "Si", "Si", "Si", "Si", "Si", "Si", "Si", "Si", "Si", "Si", "Si", "Si", "Si", "Si", "Si", "Si", "Si", "Si", "Si", "Si", "Si", "Si", "Ge", "Si", "Si", "Si", "Si", "Si", "Si", "Ge", "Ge", "Ge", "Si", "Si", "Si", "Ge", "Si", "Ge", "Ge", "Ge", "Ge", "Ge", "Si", "Ge", "Ge", "Si", "Si", "Si", "Si", "Si", "Si", "Si", "Si", "Si", "Si", "Ge", "Si", "Si", "Si", "Ge", "Ge", "Ge", "Si"], "positions_A": [[0.0, 0.0, 0.674], [1.94, 0.0, 2.021], [1.94, 1.94, 3.369], [0.0, 1.94, 4.716], [0.0, 0.0, 6.064], [1.94, 0.0, 7.411], [1.94, 1.94, 8.759], [0.0, 1.94, 10.106], [0.0, 0.0, 11.454], [1.94, 0.0, 12.801], [1.94, 1.94, 14.149], [0.0, 1.94, 15.497], [0.0, 3.879, 0.674], [1.94, 3.879, 2.021], [1.94, 5.819, 3.369], [0.0, 5.819, 4.716], [0.0, 3.879, 6.064], [1.94, 3.879, 7.411], [1.94, 5.819, 8.759], [0.0, 5.819, 10.106], [0.0, 3.879, 11.454], [1.94, 3.879, 12.801], [1.94, 5.819, 14.149], [0.0, 5.819, 15.497], [3.879, 0.0, 0.674], [5.819, 0.0, 2.021], [5.819, 1.94, 3.369], [3.879, 1.94, 4.716], [3.879, 0.0, 6.064], [5.819, 0.0, 7.411], [5.819, 1.94, 8.759], [3.879, 1.94, 10.106], [3.879, 0.0, 11.454], [5.819, 0.0, 12.801], [5.819, 1.94, 14.149], [3.879, 1.94, 15.497], [3.879, 3.879, 0.674], [5.819, 3.879, 2.021], [5.819, 5.819, 3.369], [3.879, 5.819, 4.716], [3.879, 3.879, 6.064], [5.819, 3.879, 7.411], [5.819, 5.819, 8.759], [3.879, 5.819, 10.106], [3.879, 3.879, 11.454], [5.819, 3.879, 12.801], [5.819, 5.819, 14.149], [3.879, 5.819, 15.497], [0.009, 0.004, 16.912], [1.916, 7.752, 18.276], [1.929, 1.935, 19.621], [0.004, 1.931, 21.008], [0.008, 7.757, 22.379], [1.914, 0.023, 23.747], [1.923, 1.935, 25.096], [0.039, 1.933, 26.553], [0.029, 3.877, 16.886], [1.915, 3.886, 18.276], [1.925, 5.823, 19.627], [0.036, 5.825, 21.029], [0.028, 3.879, 22.352], [1.913, 3.855, 23.746], [1.949, 5.822, 25.117], [7.741, 5.827, 26.559], [3.873, 7.737, 16.891], [5.844, 0.025, 18.257], [5.829, 1.915, 19.647], [3.876, 1.93, 20.956], [3.872, 0.003, 22.373], [5.844, 7.73, 23.743], [5.835, 1.914, 25.123], [3.842, 1.932, 26.494], [3.849, 3.903, 16.862], [5.844, 3.853, 18.256], [5.833, 5.845, 19.654], [3.844, 5.826, 20.977], [3.848, 3.874, 22.344], [5.844, 3.91, 23.742], [5.81, 5.844, 25.146], [3.895, 5.829, 26.502], [0.009, 0.004, 27.956], [1.916, 7.752, 29.32], [1.929, 1.935, 30.665], [0.004, 1.931, 32.052], [0.029, 3.877, 27.93], [1.915, 3.886, 29.32], [1.925, 5.823, 30.67], [0.036, 5.825, 32.073], [3.873, 7.737, 27.935], [5.844, 0.025, 29.301], [5.829, 1.915, 30.691], [3.876, 1.93, 32.0], [3.849, 3.903, 27.906], [5.844, 3.853, 29.3], [5.833, 5.845, 30.698], [3.844, 5.826, 32.021]]}, "superlattice_after_relaxing": {"cell_A": [[7.758, 0.0, 0.0], [0.0, 7.758, 0.0], [0.0, 0.0, 32.736]], "symbols": ["Si", "Si", "Si", "Si", "Si", "Si", "Si", "Si", "Si", "Si", "Si", "Si", "Si", "Si", "Si", "Si", "Si", "Si", "Si", "Si", "Si", "Si", "Si", "Si", "Si", "Si", "Si", "Si", "Si", "Si", "Si", "Si", "Si", "Si", "Si", "Si", "Si", "Si", "Si", "Si", "Si", "Si", "Si", "Si", "Si", "Si", "Si", "Si", "Si", "Si", "Si", "Si", "Si", "Si", "Si", "Ge", "Si", "Si", "Si", "Si", "Si", "Si", "Ge", "Ge", "Ge", "Si", "Si", "Si", "Ge", "Si", "Ge", "Ge", "Ge", "Ge", "Ge", "Si", "Ge", "Ge", "Si", "Si", "Si", "Si", "Si", "Si", "Si", "Si", "Si", "Si", "Ge", "Si", "Si", "Si", "Ge", "Ge", "Ge", "Si"], "positions_A": [[0.01, 0.006, 0.673], [1.943, 0.006, 2.025], [1.941, 1.941, 3.372], [-0.002, 1.94, 4.712], [-0.001, -0.001, 6.06], [1.94, -0.0, 7.409], [1.941, 1.94, 8.759], [-0.001, 1.94, 10.107], [-0.002, -0.001, 11.453], [1.936, -0.001, 12.798], [1.933, 1.934, 14.145], [0.01, 1.937, 15.513], [0.005, 3.872, 0.666], [1.943, 3.873, 2.015], [1.941, 5.816, 3.361], [-0.001, 5.818, 4.709], [-0.001, 3.88, 6.06], [1.94, 3.879, 7.409], [1.941, 5.819, 8.759], [-0.001, 5.818, 10.105], [-0.0, 3.88, 11.456], [1.937, 3.881, 12.807], [1.931, 5.825, 14.154], [0.005, 5.822, 15.523], [3.869, 0.004, 0.664], [5.816, 0.001, 2.005], [5.818, 1.94, 3.358], [3.882, 1.94, 4.714], [3.88, -0.001, 6.06], [5.819, -0.001, 7.41], [5.818, 1.94, 8.759], [3.88, 1.94, 10.11], [3.882, -0.001, 11.459], [5.823, 0.0, 12.811], [5.827, 1.94, 14.163], [3.87, 1.935, 15.478], [3.875, 3.874, 0.656], [5.816, 3.878, 2.004], [5.818, 5.818, 3.356], [3.88, 5.818, 4.71], [3.881, 3.88, 6.061], [5.819, 3.88, 7.41], [5.818, 5.818, 8.758], [3.881, 5.818, 10.109], [3.88, 3.88, 11.461], [5.823, 3.879, 12.811], [5.828, 5.819, 14.163], [3.876, 5.825, 15.486], [0.003, 0.006, 16.877], [1.907, 7.762, 18.259], [1.923, 1.933, 19.62], [0.003, 1.931, 21.008], [0.008, 7.755, 22.376], [1.914, 0.023, 23.744], [1.922, 1.935, 25.096], [0.04, 1.933, 26.561], [0.029, 3.874, 16.858], [1.907, 3.876, 18.268], [1.922, 5.825, 19.609], [0.038, 5.825, 21.022], [0.028, 3.88, 22.348], [1.913, 3.855, 23.744], [1.949, 5.823, 25.118], [7.741, 5.828, 26.566], [3.877, 7.763, 16.887], [5.852, 0.023, 18.249], [5.834, 1.914, 19.64], [3.876, 1.929, 20.947], [3.871, 0.002, 22.366], [5.843, 7.729, 23.741], [5.836, 1.914, 25.125], [3.84, 1.932, 26.498], [3.848, 3.876, 16.865], [5.852, 3.853, 18.249], [5.835, 5.845, 19.648], [3.841, 5.826, 20.966], [3.847, 3.874, 22.337], [5.844, 3.912, 23.739], [5.811, 5.845, 25.147], [3.895, 5.829, 26.505], [0.01, 0.004, 27.972], [1.92, 7.75, 29.341], [1.938, 1.941, 30.678], [0.006, 1.935, 32.044], [0.029, 3.878, 27.942], [1.919, 3.889, 29.331], [1.933, 5.818, 30.697], [0.027, 5.822, 32.078], [3.871, 7.736, 27.942], [5.84, 0.026, 29.312], [5.819, 1.914, 30.704], [3.873, 1.935, 32.037], [3.849, 3.905, 27.911], [5.84, 3.852, 29.31], [5.826, 5.845, 30.708], [3.852, 5.822, 32.061]]}, "run_times": ["r²SCAN+rVV10 relaxation of a strained layer in VASP, 2 runs (4 to 32 atoms): 111 to 855 s each on 16 vCPUs (AMD EPYC, Intel Xeon).", "r²SCAN and HSE06 levels of a strained layer in VASP, 2 runs (4 to 32 atoms): 34 to 1,470 s each on 16 vCPUs (AMD EPYC, Intel Xeon).", "r²SCAN levels of a strained layer, without and with spin–orbit coupling, in VASP, 2 runs (4 to 32 atoms): 35 to 382 s each on 16 vCPUs (AMD EPYC, Intel Xeon).", "r²SCAN relaxation of the superlattice in VASP (96 atoms): 271 s on 60 vCPUs (Intel Xeon)."]}